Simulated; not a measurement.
{"formula": "K3Y2BiO6", "space_group": "C2/m", "property": "Bader charges", "method": {"name": "r²SCAN, with Bader's analysis of the density", "program": "our DFT code", "known_error": "In our tests on over 100 crystals, our DFT code's and VASP's mean charges of an element differed by 0.01 e in the median, and by about 0.3 e at most, in perchlorates, where our DFT code's match a calculation with all the electrons."}, "notes": ["A Bader charge is not an oxidation state: in a salt it's usually smaller, and in an alloy it also counts how the atoms share the space.", "Our own script averages the atoms' charges, and gives any maximum of the density on a bond between two like atoms of a non-metal or metalloid to those atoms.", "The values leave out spin–orbit coupling.", "The remaining notes are on the crystal's structure and ground state.", "With spin–orbit coupling a gap in r²SCAN is usually too narrow, so it needn't be nearer the real one than the gap without."], "structure": {"cell": {"a": 6.061, "b": 10.497, "c": 6.522, "beta": 108.06}, "sites": [["K", "2a", 0, 0, 0], ["K", "4g", 0, 0.3356, 0], ["Y", "4h", 0, 0.1668, 0.5], ["Bi", "2d", 0, 0.5, 0.5], ["O", "4i", 0.2163, 0, 0.6912], ["O", "8j", 0.2376, 0.3262, 0.6915]], "relaxed_in": "r²SCAN", "starting_structure": "a calculated one from the Alexandria database"}, "values": {"mean_charges_e": {"K": 0.81, "Y": 2.17, "Bi": 1.76, "O": -1.42}, "mean_basin_volumes_Å3": {"K": 18.6, "Y": 12.8, "Bi": 18.9, "O": 16.2}}, "ground_state": {"method": "r²SCAN", "program": "our DFT code", "energy_above_hull_meV_per_atom": 25, "magnetic_order": "none"}, "notes_on_the_results": {"notes": ["The remaining notes are on the crystal's structure and ground state.", "Without spin–orbit coupling, a wide gap in r²SCAN of an oxide of Bi is typically within about 10% of the measured edge of absorption."]}, "run_times": {"this_property": ["Our DFT code, r²SCAN single point with Bader charges (12 atoms, 192 k-points): 33 s on 4 vCPUs (Intel Xeon)."]}}